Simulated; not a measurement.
{"material": "amorphous B₇₀N₃₀ at 3.190 g/cm³", "nominal_atomic_percent": {"B": 70.0, "N": 30.0}, "how_its_cells_were_made": "Learned potentials (NEPs) cooled 6 melts of about 100 atoms (starting temperature 4500 to 4900 K) at 10 to 160 K/ps, at the stated density. Of several coolings of each, the amorphous one of lowest energy was annealed by the learned potential PET-MAD. The amorphous ones were 6 from NEP89. VASP, in r²SCAN+rVV10 without spin, then relaxed each glass's atoms at 0 K. Springs hindered gas molecules from forming while it was hot. The density is an input. So fast a quench leaves far more dangling bonds than a real film has, and the composition may really crystallise or unmix.", "cell": "Number 4 of 6. One cell's values scatter about the glass's.", "atoms_in_the_cell": {"B": 70, "N": 30}, "structure": {"method": "A learned potential's quench, last relaxed in r²SCAN+rVV10 by our DFT code.", "cubic_cell_side_angstrom": 8.493, "positions_angstrom": {"B": [[2.89, 3.69, 8.15], [7.26, 6.2, 4.28], [6.61, 2.57, 3.74], [2.39, 1.59, 0.47], [4.07, 2.96, 7.15], [3.85, 8.28, 0.59], [7.57, 4.38, 5.64], [3.56, 6.52, 3.64], [5.1, 2.05, 8.11], [5.76, 5.61, 8.11], [6.76, 2.05, 6.43], [4.21, 1.83, 1.97], [4.34, 5.98, 1.39], [1.83, 8.25, 7.41], [2.73, 8.32, 1.9], [7.25, 1.93, 1.13], [1.09, 8.3, 4.29], [2.63, 5.7, 4.97], [4.76, 0.83, 3.35], [0.5, 0.07, 0.61], [8.2, 7.22, 1.51], [3.23, 5.38, 6.62], [0.86, 7.07, 3.02], [7.89, 7.65, 6.86], [0.94, 2.76, 4.85], [0.79, 1.54, 2.55], [4.78, 1.94, 4.61], [2.98, 4.11, 5.5], [2.71, 6.06, 1.45], [6.25, 1.33, 2.54], [4.03, 6.76, 6.9], [6.55, 7.93, 5.06], [0.46, 4.51, 3.63], [5.52, 8.12, 2.49], [2.87, 3.8, 1.79], [1.05, 4.15, 6.96], [7.7, 3.6, 2.82], [2.47, 0.04, 5.21], [3.63, 1.45, 5.7], [8.22, 1.76, 5.71], [2.69, 1.29, 4.04], [5.54, 3.91, 1.28], [3.8, 8.36, 6.3], [1.02, 6.05, 5.28], [0.67, 3.42, 0.77], [4.4, 4.09, 3.42], [6.52, 6.7, 6.23], [1.02, 7.72, 5.89], [7.99, 3.39, 4.44], [8.04, 6.05, 7.27], [1.59, 4.83, 2.16], [6.46, 7.76, 0.78], [6.89, 1.2, 4.86], [2.0, 3.7, 3.3], [7.15, 8.34, 2.35], [8.21, 0.19, 5.16], [6.06, 5.68, 3.03], [5.56, 4.16, 5.61], [7.13, 3.75, 7.93], [6.42, 7.3, 3.53], [3.66, 7.2, 5.12], [0.23, 1.84, 7.51], [1.58, 5.82, 0.22], [8.49, 0.18, 3.21], [2.54, 2.24, 6.73], [5.35, 0.72, 5.83], [6.95, 0.12, 7.91], [5.01, 7.85, 4.2], [7.72, 5.5, 1.18], [0.62, 7.16, 8.2]], "N": [[1.66, 2.26, 3.65], [0.2, 5.97, 3.95], [3.39, 0.9, 2.81], [3.07, 4.3, 4.11], [6.72, 4.66, 2.18], [2.23, 4.89, 7.67], [1.81, 3.28, 5.94], [2.42, 6.97, 2.67], [2.18, 3.04, 0.72], [7.97, 1.05, 0.09], [5.43, 6.56, 7.18], [0.15, 3.29, 7.88], [0.61, 4.87, 1.1], [6.25, 2.88, 0.42], [7.18, 5.25, 8.25], [3.33, 7.91, 7.66], [1.58, 0.74, 1.43], [5.37, 3.31, 4.34], [6.62, 3.51, 6.53], [1.73, 1.34, 7.57], [4.63, 5.58, 3.01], [4.06, 1.33, 0.57], [5.04, 7.45, 1.23], [0.23, 5.15, 6.29], [8.39, 2.64, 1.84], [5.96, 1.1, 7.23], [4.89, 4.95, 0.49], [4.27, 3.32, 2.13], [6.53, 5.4, 5.28], [4.23, 4.17, 6.3]]}}, "density": {"method": "It's an input.", "g_per_cm3": 3.19}, "pressure": {"method": "The static pressure at that density, in r²SCAN+rVV10 by our DFT code.", "known_error": "It was within 1.5 GPa of VASP's in 19 films. It depends on the quench, and isn't a prediction of a deposited film's stress.", "caution": "Some of these results are doubtful; see the notes after them.", "gpa": 25.5, "notes_on_the_results": {"caution": ["At this density the quenched network is strongly compressed, so the values below aren't those of a film that is free of stress."]}}, "thermal_conductivity": {"method": "Calculated by the harmonic theory of Allen and Feldman, in r²SCAN+rVV10 without spin, by our plane-wave PAW DFT code. That relaxed the cell's atoms again at its volume, to 0.003 eV/Å, and found its force constants by perturbation theory, at 500 eV and the k-point (¼, ¼, ¼). They were interpolated to 4×4×4 wavevectors, with the long-ranged forces of the Born charges. A mode's diffusivity sums its couplings to the others by the heat flux, and we gave that sum's delta function a Gaussian's standard deviation of 2.6 meV, which is four spacings of the lower half of the modes. The modes have Bose–Einstein statistics, and the structure is frozen at every temperature. Anharmonicity, the long free paths of sound waves, any electrons' heat and a film's interfaces are left out.", "known_error": "It failed its check, and can read far too low. For 17 films of silicon nitride, silicon and carbon at room temperature, it gave a median 0.7 of the measured value, and 0.4 to 1.0 for eight in ten. It told them apart no better than one constant does. Hydrogenated silicon came out at a third of the measured value, and a bulk diamond-like carbon at under a tenth. Three carbon films read 0.8 to 1.5 at room temperature, and 0.4 to 0.9 at 100 K.", "cautions": ["Some of these results are doubtful; see the notes after them."], "at_300_k_w_per_m_k": 2.21, "along_x_y_and_z_at_300_k_w_per_m_k": [2.37, 2.13, 2.14], "by_temperature_w_per_m_k": {"100 K": 0.481, "150 K": 0.953, "200 K": 1.43, "250 K": 1.86, "300 K": 2.21, "400 K": 2.72, "500 K": 3.04, "600 K": 3.25}, "notes_on_the_results": {"cautions": ["In this cell, halving or doubling the Gaussian changes the value at 300 K by 12%.", "In this cell, halving or doubling the Gaussian changes the value at 100 K by 39%."]}}, "dielectric_response": {"method": "Perturbation theory in r²SCAN+rVV10 by our DFT code, on a shifted 2×2×2 mesh, with the ions' part from the harmonic modes at Γ. One soft mode can dominate that part in a cell.", "known_error": "These weren't checked against measurements, and defect levels in a quenched cell's gap can inflate them. In 16 cells the electronic constant was a median 7% above that of a method in VASP, and the static one 11%. In this cell, the program warned that the k-points may be too few for this response.", "electronic_dielectric_constant": 15.0, "static_dielectric_constant": 24.2, "mean_born_charges_e": {"B": 0.98, "N": -2.29}}, "run_times": ["r²SCAN+rVV10 relaxation, perturbation theory with a field and Allen–Feldman sums in our DFT code (100 atoms): 302 s on 16 vCPUs (AMD EPYC)."]}